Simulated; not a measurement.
{"formula": "TiBr4", "space_group": "Pa-3", "property": "relaxed structure and ground state", "method": {"name": "r²SCANh", "program": "dft", "in_general": "The crystal is relaxed with density functional theory in a plane-wave PAW code, using r²SCANh, a hybrid of r²SCAN with a tenth of exact exchange, with spin. DFT starts from a learned potential's guess (PET-MAD or PET-OMat) where that lies near the starting structure, and from the starting structure too where the guess goes far. A few collinear magnetic orders are tried wherever a moment survives, and the relaxation keeps the starting symmetry unless such an order lowers it. All this is at 0 K, for perfectly ordered crystals, without zero-point energy, spin–orbit coupling, a Hubbard U or long-range dispersion forces. Here r²SCAN relaxes each crystal first and searches its magnetic orders. r²SCANh then relaxes it again on a coarser k-mesh, and its energy is corrected to the usual mesh by the change that r²SCAN shows between the two. That leaves an error of about 2 meV per atom in an insulator, and up to 20 in a metal. Where both functionals give a crystal no moments and a gap of over 0.15 eV, and r²SCAN shows that the coarser mesh displaces its structure, that is corrected in the same way."}, "structure": {"cell": {"a": 11.488}, "sites": [["Ti", "8c", 0.1299, 0.1299, 0.1299], ["Br", "8c", 0.2463, 0.2463, 0.2463], ["Br", "24d", 0.0103, 0.2463, 0.0164]], "relaxed_in": "r²SCANh", "starting_structure": "a measured one from the Crystallography Open Database", "before_relaxation": {"space_group": "Pa-3", "cell": {"a": 11.258}, "sites": [["Ti", "8c", 0.1311, 0.1311, 0.1311], ["Br", "8c", 0.248, 0.248, 0.248], ["Br", "24d", 0.0094, 0.2482, 0.0165]]}}, "values": {"volume_Å3_per_atom": 37.9, "density_g_per_cm3": 3.22, "band_gap_eV": 3.82, "least_direct_gap_eV": 3.82, "magnetic_order": "none"}, "measured": ["Measured at an unlisted temperature: a = 11.258 Å (Zhurnal Neorganicheskoi Khimii 35, 882, 1990; COD 1535632). The relaxed volume is 6.3% larger. In the measured cell, the relaxed fractional coordinates put every atom within 0.04 Å of its measured place."], "notes_on_the_results": {"notes": ["Relaxed TiBr₄: space group Pa-3, 40 atoms in the primitive cell, 37.90 Å³ per atom, 3.22 g/cm³", "Neighbours: Ti has 4 Br at 2.32 Å [TiBr₄ tetrahedron]. Br1 has 1 Ti at 2.32 Å. Br2 has 1 Ti at 2.32 Å.", "The strongest bonds, judged by their lengths, form separate TiBr₄ groups, and the shortest contact between those is Br–Br at 4.08 Å.", "Formation energy: −1.412 eV per atom, from hcp Ti (space group P6_3/mmc) and solid Br₂ (space group Cmce).", "Magnetism: no moments.", "r²SCAN had relaxed the crystal to 37.87 Å³ per atom.", "Band gap (r²SCANh): 3.82 eV, direct, at Γ. On this structure r²SCAN's gap is 3.08 eV, and direct."]}, "run_times": {"this_calculation": ["The learned potential PET-MAD, first guess at the structure, which DFT may not use (40 atoms): 17 s on 4 vCPUs (AMD EPYC).", "r²SCAN single point, 2 runs (40 atoms): 8 s (32 k-points) and 38 s (2×2×2 k-mesh, spin-polarised) on 16 vCPUs.", "r²SCAN single point (40 atoms, 4 k-points): 8 s on 4 vCPUs (AMD EPYC).", "r²SCAN relaxation, 2 runs (40 atoms): 9 s (32 k-points, 2 steps) and 10 s (2×2×2 k-mesh, 5 steps) on 16 vCPUs (AMD EPYC).", "r²SCANh relaxation (40 atoms, 4 k-points, 3 steps): 58 s on 32 vCPUs (AMD EPYC).", "r²SCAN single point with band energies, 2 runs (40 atoms, 2×2×2 k-mesh): 6 s (bands at 2 k-points) and 17 s (bands at 18 k-points) on 16 vCPUs (AMD EPYC).", "r²SCANh single point (40 atoms, 4 k-points): 12 s on 32 vCPUs (AMD EPYC).", "Together these used 62 vCPU-minutes."]}}